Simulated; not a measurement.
{"formula": "LaSe2S", "space_group": "Cmcm", "property": "optical response and colour of a metal", "method": {"name": "r²SCAN+rVV10", "program": "dft", "known_error": "In our tests on 21 metals, its reflectance near 633 nm missed the measured one by 4 percentage points in the median, but by 19 to 28 in copper, TiN and AuAl₂, and in an earlier test by 38 in VN."}, "notes": ["The spectrum is that of independent particles, without local fields or spin–orbit coupling. The free electrons' damping isn't calculated, but taken as 0.1 eV. The transitions between bands are smeared by 0.1 eV, and their lifetimes, which would smooth peaks and dips, are left out.", "Local fields would change ε most for light polarised perpendicular to its layers. r²SCAN+rVV10 misplaces the f levels of La, so the transitions from or to them are unreliable.", "The lowest plasmon is taken as the first energy at which ε₁ rises through zero with an ε₂ under 2, or under 5 if that zero is sharp. The strongest peak of energy loss can lie far higher. Over 8 eV ε₁ often grazes zero, so the plasmon can be many eV wide, and another zero could have counted. Its energy hasn't been tested against measurement."], "structure": {"cell": {"a": 3.948, "b": 24.65, "c": 3.972}, "sites": [["La", "4c", 0, 0.1741, 0.25], ["Se", "4c", 0, 0.5716, 0.25], ["Se", "4c", 0, 0.9284, 0.25], ["S", "4c", 0, 0.2956, 0.25]], "relaxed_in": "r²SCAN+rVV10", "starting_structure": "a calculated one from the Alexandria database"}, "values": {"unscreened_plasma_energy_of_free_electrons_eV": 6.68, "least_unscreened_plasma_energy_over_polarisations_eV": 0.25, "polarisation_of_plasmon_and_onset": "along c", "lowest_plasmon_eV": 8.61, "interband_onset_eV": null, "reflectance_percent": {"450 nm": 47, "550 nm": 61, "633 nm": 70, "650 nm": 70}, "permittivity_at_633_nm": {"ε1": -5.7, "ε2": 1.7}, "interband_ε2": {"0.5 eV": 34, "0.75 eV": 7.0, "1 eV": 3.0, "1.25 eV": 2.1, "1.5 eV": 1.6, "2 eV": 1.3, "3 eV": 1.9, "5 eV": 6.2}, "plasmonic_quality_−ε1/ε2_at_633_nm": 3.3, "colour_CIELAB": {"L*": 83, "a*": 0, "b*": 15, "C*": 15}, "sunlight_absorbed_by_an_opaque_piece_percent": 36, "daylight_through_a_10_nm_film_percent": 56, "width_of_hyperbolic_range_eV": 2.67, "absorption_of_a_small_sphere_in_water_um2_per_um3": {"400 to 700 nm": 39, "700 to 1350 nm": 0.79}, "mean_interband_ε2_from_800_to_2500_nm": 6.3}, "ground_state": {"method": "r²SCAN+rVV10", "program": "dft", "energy_above_hull_meV_per_atom": 38, "magnetic_order": "none"}, "notes_on_the_results": {"notes": ["A reflectance is a flat surface's at normal incidence, and the colour is that of its mirror reflection in daylight. They and ε are means over polarisations. The film is free-standing, and the sunlight is AM1.5G. The sphere is far smaller than the wavelength, and a value for a range is a mean over photon energy.", "The crystal is so anisotropic that the film is calculated from the whole tensor of ε, and not from its mean. The film's value is the daylight that passes through flat grains which are much wider than the wavelength, averaged over all their orientations, for unpolarised light that falls face on. A single crystal 10 nm thick would pass 39 to 68%, depending on its orientation. A film whose grains are far smaller than its thickness would pass 54%, by Bruggeman's effective medium. We haven't tested either model of the grains against a measured film, and grains of a size between them can give a value outside both.", "The free electrons' plasma energy is 6.68 eV (8.1 along a, 0.2 along b and 8.2 along c). The plasmon is given for light polarised along c, where the crystal conducts best. That polarisation's ε₁ first rises through zero at 3.37 eV, but with an ε₂ of 2.3 that is too damped to count as a plasmon. With such a loss a zero counts only if its width is under a fifth of its energy, and this one's width is 0.89 eV. The lowest zero that is sharp, or has little loss, is the plasmon at 8.61 eV.", "Up to 8 eV, the mean ε₂ of the transitions between bands has local peaks of 37 at 0.5 eV, 2.5 at 2.8 eV and 7.9 at 5.8 eV. For light polarised along c, the ε₂ of the transitions between bands is already over 1 at 0.3 eV, the lowest energy that is looked at, so no onset is given. A clear window, in which it stays under 1 just above the plasmon, is looked for only where the plasmon lies under 5 eV.", "At 633 nm, by axis, ε is −13 + 2.1i along a, 9.1 + 0.92i along b and −13 + 2.1i along c. Depending on the polarisation, it reflects 92% along a, 25% along b and 92% along c, a contrast of 67 points.", "Between 0.5 and 5 eV, a small sphere of it in water absorbs with its most prominent peak at 2.88 eV, where its cross-section for each volume is 79 μm² per μm³ and ε is −2.9 + 2.5i for the polarisation that absorbs most. The sphere's plasmon needs ε₁ near −3.5 and a small ε₂.", "From 0.3 eV, the lowest energy that is looked at, to 2.97 eV the crystal is hyperbolic: ε₁ is negative for one polarisation and positive for another, and in both larger in size than ε₂. The loss matters least at 1.64 eV, where ε is −22 + 3.3i along a, 7.6 + 0.49i along b and −22 + 3.2i along c. Its upper end is set by the negative ε₁, and just beyond it ε is −2.2 + 2.3i along c."]}, "run_times": {"this_property": ["r²SCAN+rVV10 single point with independent-particle optics (8 atoms, 432 k-points, 131 bands, k·p interpolation between the k-points): 1.9 min on 4 vCPUs (AMD EPYC)."]}}